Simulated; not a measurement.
{"formula": "AcRhTeO6", "space_group": "P312", "property": "refractive index and optical absorption", "method": {"name": "r²SCAN by independent particles, moved to HSE06's gap, without excitons, local fields, phonons or spin–orbit coupling", "program": "dft", "known_error": "In our tests on 54 crystals with direct gaps over 1.2 eV, it missed the refractive index measured below the gap by 3% on average, while Abbe numbers were about a quarter too high, and absorption near the edge was often only half the measured."}, "notes": ["If p, d or f levels of Te form a band edge, spin–orbit coupling mixes them, which can brighten a weak or forbidden transition, though not one that parity forbids.", "If this gap lies between the filled and the empty d levels of Rh, excitations within that shell can absorb light far below it.", "The onsets share the error of HSE06's gap. In our tests on 13 compounds of Ru, Rh or Os without moments, to which it gave under 2.3 eV, HSE06's gap was always wider than the measured one, by 0.35 eV on average.", "Coordinates of k are in the reciprocal axes of the conventional cell.", "The remaining notes are on the crystal's structure and ground state.", "In our tests on compounds of Rh, Ir, Pd, Pt or Au with oxygen or a halogen, the gap in r²SCAN was typically 30 to 50% narrower than HSE06's, which may itself be too wide."], "caution": "Some of these results are doubtful; see the notes after them.", "values": {"refractive_index_at_long_wavelengths": 2.03, "electronic_permittivity": 4.1, "refractive_index_at_589_nm": 2.07, "refractive_index_at_589_nm_by_polarisation": {"across c": 2.12, "along c": 1.98}, "birefringence_at_long_wavelengths": 0.116, "birefringence_at_589_nm": 0.136, "abbe_number": 28, "onset_of_direct_absorption_at_1_per_μm_eV": 4.08, "onset_above_band_gap_eV": 0.31, "onset_of_direct_absorption_at_10_per_μm_eV": 4.26, "direct_absorption_at_589_nm_per_μm": 0, "efficiency_of_an_ideal_solar_cell_0.5_μm_thick_by_direct_absorption_percent": 0.0}, "structure": {"cell": {"a": 5.266, "c": 5.384}, "sites": [["Rh", "1a", 0, 0, 0], ["Ac", "1d", "1/3", "2/3", 0.5], ["Te", "1e", "2/3", "1/3", 0], ["O", "6l", 0.3471, 0.0434, 0.7975]], "relaxed_in": "r²SCAN", "starting_structure": "a calculated one from the Alexandria database"}, "ground_state": {"method": "r²SCAN", "program": "dft", "energy_above_hull_meV_per_atom": 0, "magnetic_order": "none"}, "notes_on_the_results": {"notes": ["Every transition is moved up by 1.50 eV, which makes the least direct gap 4.08 eV, as in HSE06. The band gap in HSE06 is 3.77 eV, and without phonons nothing is absorbed between the two.", "The transition across r²SCAN's least direct gap, at a point near k = (0.33, 0.31, 0.32), is forbidden or nearly so: its Kane energy 2|p|²/m is under 0.01 eV. The first transition at that point whose mean Kane energy is 1 eV or more lies 2.27 eV higher.", "The polarisations' onsets lie close together: their spread, from where one reaches 1 per μm to where all do, is 0.02 eV.", "Up to 11 eV, the mean ε₂, smoothed by 0.1 eV, has peaks of 3.0 at 5.0 eV, 6.0 at 6.8 eV, 5.5 at 7.5 eV and 2.7 at 9.6 eV.", "Spin–orbit coupling, which is left out, narrows the least direct gap by 0.11 eV, and may move the onsets by as much."]}, "run_times": {"this_property": ["HSE06 single point with band energies (9 atoms, 81 k-points, bands at 7 k-points): 24 s on 16 vCPUs (AMD EPYC).", "r²SCAN single point with independent-particle optics, 2 runs (9 atoms, 150 k-points): 31 s (1 k-point for the optics, 32 empty bands) and 25 min (46 empty bands, k·p interpolation between the k-points) on 4 vCPUs (Intel Xeon).", "Together these used 1.8 vCPU-hours."]}}